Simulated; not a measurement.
{"formula": "Tb2BiO2", "space_group": "I4/mmm", "property": "surface energy and work function", "of": {"face": "(0 0 1)", "terminations": ["Tb, with 2 O at 1.11 Å beneath it as cut", "Bi, with Tb at 2.27 Å beneath it as cut"]}, "method": {"name": "r²SCAN on a slab", "program": "our DFT code", "known_error": "In our r²SCAN tests, work functions were 0.2 eV too low on average and up to 0.7 (37 faces of 16 crystals), and five elements' mean surface energies within 21% of measurement; compounds' are untested."}, "notes": ["The surface stress is rough: in our test on one face of a metal, it went from 0.8 to 1.9 N/m with the mesh and the thickness.", "The cut breaks 26.6 Tb–Bi (3.56 Å) bonds per nm², for the two new faces together.", "The slab's two sides differ, so its energy and stress are their means, and any pair of numbers is in the order of the terminations.", "The slab is bare and stoichiometric. A learned potential (PET-OMat) chose its cut and starting positions, from which r²SCAN relaxed it, with its middle held. A reconstruction may have been missed, and no other thickness was tried.", "The values leave out spin–orbit coupling.", "The remaining notes are on the crystal's structure and ground state.", "Tb is calculated as trivalent, with its 4f electrons held in the core, so their moment and levels are left out. Its PAW file is pslibrary's, regenerated with an added f projector that was set by agreement with VASP.", "The ground state's values with spin–orbit coupling are our DFT code's without it, plus the changes that VASP finds in r²SCAN, since our DFT code can't add it with our PAW files that hold 4f electrons in the core."], "structure": {"cell": {"a": 3.879, "c": 13.531}, "sites": [["Tb", "4e", 0, 0, 0.3324], ["Bi", "2a", 0, 0, 0], ["O", "4d", 0, 0.5, 0.25]], "relaxed_in": "r²SCAN", "starting_structure": "a calculated one from the Materials Project", "slab": {"atoms": 20, "thickness_A": 13.5, "surface_cell": {"a": 3.88, "b": 7.76, "gamma": 90.0}}}, "values": {"mean_surface_energy_J_per_m2": 1.33, "work_function_eV": [3.97, 4.93], "mean_tensile_surface_stress_averaged_over_directions_N_per_m": -0.2, "outer_atoms_move_out_from_slab_middle_A": [{"Tb": -0.19}, {"Bi": 0.26}]}, "ground_state": {"method": "r²SCAN", "program": "our DFT code", "energy_above_hull_meV_per_atom": 0, "magnetic_order_without_4f_moments": "none"}, "notes_on_the_results": {"notes": ["Relaxing doubles the face's cell.", "Another cut of this face gives 1.04 J/m²."]}, "run_times": {"this_property": ["The learned potential PET-OMat, first guess at the structure, which DFT may not use (5 atoms): 7 s on 4 vCPUs (AMD EPYC).", "The learned potential PET-OMat, screening and relaxations of candidate slabs, 3 runs (at most 112 atoms): from 30 s (1 face) to 2.8 min (12 faces) on 16 vCPUs, summing to 3.9 min.", "Our DFT code, r²SCAN relaxation in a fixed cell, 4 runs (cell with vacuum): from 27 s (20 atoms, 50 k-points, 6 steps) to 1.8 min (25 atoms, 40 k-points, 7 steps) on 16 vCPUs (Intel Xeon), summing to 4.3 min.", "Our DFT code, r²SCAN single point, 6 runs: from 34 s (20 atoms, 98 k-points, cell with vacuum) to 89 s (40 atoms, 56 k-points, cell with vacuum) on 16 vCPUs (Intel Xeon), summing to 5.5 min.", "Our DFT code, r²SCAN single point (5 atoms, 1,932 k-points): 2.0 min on 4 vCPUs (Intel Xeon).", "Together these used 3.8 vCPU-hours.", "These runs were for 4 cuts of its faces together."]}}